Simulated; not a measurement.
{"formula": "BaNiO2", "space_group": "Cmcm", "property": "Raman spectrum", "method": {"name": "harmonic modes at Γ, from force constants and Born charges by perturbation theory in r²SCAN+U, and Raman tensors by perturbation theory in r²SCAN, with Placzek's formula for a powder's areas at 532 nm and 300 K, off resonance", "program": "The DFT code, with our own scripts for the modes, their symmetries and their areas", "known_error": "In our tests on 40 insulators, half of 110 measured Raman lines were met within 1.4%, and nine in ten within 7%; the line of largest area was the one that is measured strongest in 8 of 10 crystals (whose spectra we took from memory), and no efficiency was set against a measured one."}, "notes": ["Strongest means of largest area. Widths aren't calculated, and a narrow line may stand taller.", "Only a few kinds of bond are examined in naming a mode's motion, so it may also stretch others.", "The remaining notes are on the crystal's structure and ground state.", "In a compound of low-spin Fe, Co or Ni without moments, the gap in r²SCAN+U can be too wide as well as too narrow."], "caution": "Some of these results are doubtful; see the notes after them.", "structure": {"cell": {"a": 5.73, "b": 9.23, "c": 4.749}, "sites": [["Ba", "4c", 0, 0.3456, 0.25], ["Ni", "4a", 0, 0, 0], ["O", "8g", 0.2196, 0.0804, 0.25]], "relaxed_in": "r²SCAN+U (U = 2.4 eV on Ni)", "starting_structure": "a calculated one from the Materials Project"}, "values": {"lines_allowed_by_symmetry": 9, "strongest_line_cm-1": 343, "strongest_line_percent_of_area": 60, "strongest_line_efficiency_1e-9_per_cm_per_sr": 950, "total_efficiency_1e-9_per_cm_per_sr": 1600, "lines": [{"frequency_cm-1": 82, "symmetry": "B3g", "area_percent_of_strongest": 2, "kinetic_energy_and_motion": "Ba 100%"}, {"frequency_cm-1": 101, "symmetry": "B1g", "area_percent_of_strongest": 4, "kinetic_energy_and_motion": "Ba 97%"}, {"frequency_cm-1": 133, "symmetry": "Ag", "area_percent_of_strongest": 14, "kinetic_energy_and_motion": "Ba 99%"}, {"frequency_cm-1": 233, "symmetry": "B1g", "area_percent_of_strongest": 1, "kinetic_energy_and_motion": "O 97%"}, {"frequency_cm-1": 343, "symmetry": "Ag", "area_percent_of_strongest": 100, "kinetic_energy_and_motion": "O 99%"}, {"frequency_cm-1": 390, "symmetry": "B2g", "area_percent_of_strongest": 9, "kinetic_energy_and_motion": "O 100%; stretches Ni–O"}, {"frequency_cm-1": 462, "symmetry": "B1g", "area_percent_of_strongest": 2, "kinetic_energy_and_motion": "O 100%; stretches Ni–O"}, {"frequency_cm-1": 481, "symmetry": "B3g", "area_percent_of_strongest": 13, "kinetic_energy_and_motion": "O 100%; stretches Ni–O"}, {"frequency_cm-1": 600, "symmetry": "Ag", "area_percent_of_strongest": 21, "kinetic_energy_and_motion": "O 100%; stretches Ni–O"}], "optical_modes_by_where_symmetry_allows_them": {"Raman": "3Ag + 3B1g + B2g + 2B3g", "infrared": "3B1u + 4B2u + 3B3u", "neither Raman nor infrared": "2Au"}, "mean_electronic_permittivity": 4.58}, "ground_state": {"method": "r²SCAN+U", "program": "dft", "energy_above_hull_meV_per_atom": 22, "magnetic_order": "none"}, "notes_on_the_results": {"notes": ["In the vibration at 343 cm⁻¹, with the largest move of an atom taken as 0.1 Å, the first-order changes of length include +0.02 Å for Ni–O (1.88 Å long) and −0.10 to +0.10 Å for Ba–O (2.70 to 2.95 Å long, and changing most at 2.75).", "With a least direct gap of only 0.80 eV in r²SCAN, the Raman strengths are rough, and in our test a gap of 1.2 eV gave ZnO the wrong strongest line. They grow fast as a gap narrows, so any error in the gap shows in them, and a laser of 2.33 eV that is near the real gap, or above it, gives other strengths, by resonance.", "A separate calculation of its harmonic spectrum, by frozen waves, found no imaginary mode at its own wavevectors."]}, "run_times": {"this_property": ["r²SCAN+U DFPT Γ-point phonons, permittivity and Born charges with their ground state (8 atoms, 120 k-points, 480-point k-mesh for the field's response in a reduced basis, 800-point k-mesh for the sum of the electric susceptibility): 4.4 min on 16 vCPUs (AMD EPYC).", "r²SCAN DFPT Raman tensors and χ⁽²⁾ with their ground state (8 atoms, 5×5×5 k-mesh, 392-point k-mesh for the density and further k-points of its own for the field's response): 98 s on 16 vCPUs (AMD EPYC).", "r²SCAN single point, 2 runs (8 atoms): 6 s (300 k-points) and 7 s (72 k-points) on 4 vCPUs.", "r²SCAN single point with band energies, 2 runs (8 atoms, 300 k-points): 10 s (bands at 4 k-points) and 19 s (bands at 173 k-points) on 4 vCPUs (AMD EPYC).", "Together these used 1.7 vCPU-hours."]}}